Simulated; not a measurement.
{"formula": "CsAgIrCl6", "space_group": "P312", "property": "magnetic ground state among collinear orders", "method": {"name": "r²SCAN+rVV10", "program": "The DFT code, and the DFT code for spin–orbit coupling, in r²SCAN's locally collinear form", "known_error": "On oxides and halides that come out as metals without a U in our tests, it told rightly whether a magnet has a net moment or is an antiferromagnet in 25 of 44, and gave moments to 32 of 38 that have no magnetic order. Its competing phases and elements may have used any of our builds. Put on one zero, their energies agreed within 0.13 meV per atom in nine of ten, but about one magnetic run in fifty ended in another state."}, "notes": ["The moments are spins alone, and a site's is that within a sphere whose radius is about 0.4 of its atom's shortest bond. That holds only a third to three quarters of a 4d or 5d ion's spin.", "The values with spin–orbit coupling rest on a further run, with no atom moved and the spins started along c. All the others leave it out.", "The ground state's two gaps alone don't show whether spin–orbit coupling has inverted the bands.", "Without a U, r²SCAN+rVV10 can turn an insulating oxide or halide with moments into a metal.", "The magnetic orders were compared without spin–orbit coupling, which is strong on Ir, and can change which is lowest.", "r²SCAN+rVV10 can give a metal moments that are too large, or that the real one lacks, and can choose the wrong order."], "caution": "Some of these results are doubtful; see the notes after them.", "structure": {"cell": {"a": 6.554, "c": 7.565}, "sites": [["Cs", "1a", 0, 0, 0], ["Ag", "1d", "1/3", "2/3", 0.5], ["Ir", "1f", "2/3", "1/3", 0.5], ["Cl", "6l", 0.3801, 0.0385, 0.6773]], "relaxed_in": "r²SCAN+rVV10", "starting_structure": "a calculated one from the Alexandria database"}, "values": {"magnetic_order": "ferromagnetic", "kind_of_order_is_decided_in_this_method": false, "net_moment_μB_per_formula_unit": 1.0, "magnetisation_T": 0.041, "site_moments_μB": {"Ag": 0.18, "Ir": 0.34, "Cl": 0.05}, "spin_polarisation_at_fermi_level_percent": -100, "whole_band_gap_of_the_insulating_spin_eV": 2.64, "with_spin_orbit": {"sizes_of_spin_moments_μB": {"Ag": 0.02, "Ir": 0.11}, "net_spin_moment_μB_per_formula_unit": 0.25}, "without_it_on_the_same_k_points": {"sizes_of_spin_moments_μB": {"Ag": 0.18, "Ir": 0.34}, "net_spin_moment_μB_per_formula_unit": 1.0}, "list_of_orders": [{"order": "parallel spins", "energy_meV_per_magnetic_atom": 0}, {"order": "spins opposed in none of the Ag–Ir pairs at 3.78 Å and all of the Ag–Ag pairs at 7.56 Å", "energy_meV_per_magnetic_atom": 1.0}, {"order": "spins opposed in 1/3 of the Ag–Ir pairs at 3.78 Å and none of the Ag–Ag pairs at 7.56 Å (0.2 μB on Ir)", "energy_meV_per_magnetic_atom": 12.2}]}, "ground_state": {"method": "r²SCAN+rVV10", "program": "The DFT code, and the DFT code for spin–orbit coupling, in r²SCAN's locally collinear form", "energy_above_hull_meV_per_atom": 78}, "notes_on_the_results": {"notes": ["By their coarse meshes of k-points, the list's energies can be several meV off.", "The polarisation is averaged over about 0.1 eV, and is negative since it favours the minority spin.", "The magnetic order is undecided, since the lowest states are too close to rank with confidence. One of them has opposed spins and no net moment, and the values are for another.", "This is the lowest state found from 13 collinear starts. The list's distances and energies, per Ag or Ir atom, are from rougher runs with fewer k-points, on the structure relaxed from parallel spins. With the full k-points, and relaxed only where that promised a gain, the best other state lies 1.1 meV per Ag or Ir atom higher. The list leaves out further states, from +12.2 up.", "The Ag and Ir ions lie on a symmetry axis and, by a rough count from the net moment, may have their d level partly filled. Uniform strains that split it led to no clearly lower state, but no run started from a Jahn–Teller distortion that alternates from ion to ion. So r²SCAN+rVV10 could have missed a gap that needs such a distortion, or an order of the orbitals or charges.", "It is a half-metal, with its gap in the majority spin.", "The run with the coupling has a gap of 0.10 eV, and the ground state has none without it, where one under 0.05 eV counts as none.", "With spin–orbit coupling, Ir's spin density can point many ways within each atom, and r²SCAN has no unique form for that. The run with it takes the locally collinear form, which follows the spin's direction at each point. The gap and Ir's spin can depend strongly on that choice, and on the code. The projected form, which is the DFT code's default and takes only the spin along one axis, tends to give narrower gaps, and the multicollinear form wider ones. None is known to be the most accurate.", "The integral of the spin density's size, whatever its direction, is 0.95 μB per formula unit with the coupling and 1.05 without it."]}}